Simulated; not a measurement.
{"formula": "UNi4Sn", "space_group": "F-43m", "property": "orbital make-up of the electronic states", "method": {"name": "r²SCAN, with Löwdin's projections of the states", "program": "our DFT code", "known_error": "In our tests on 61 crystals, our DFT code and VASP agreed within 0.05 eV on a centre and 1 point on a share nine times in ten, but another choice of orbitals often changes a share by 10 to 60% of itself, and typically moves a centre by 0.1 eV, or by 0.3 for an early metal's d and 0.7 for a metal's p."}, "notes": ["Our DFT code projects the states on free atoms' orbitals, made orthogonal by Löwdin's method, and our own script averages over energy, so counts and shares are approximate.", "A shell's centre is the mean energy of the middle 80% of its filled states, over all its element's atoms, and its marks are the means around their 10% and 90% points. Its count includes its share of the bonds, so a formally empty shell has one too.", "Energies are from the Fermi level, and states are counted down to −12 eV, or −17 for U 6d, Sn 5s and Sn 5p. A shell may have gaps between its marks, so its centre is a mean and needn't be a level. Weight in a distant band can pull a mark far out, and the centre too.", "In reality the 5f states of U are much changed by spin–orbit coupling and by correlation, which are left out, so their figures are only a rough guide.", "Densities of states are of both spins, and are converged to about 5%, except beside narrow peaks and in dips. Those at the Fermi level are averaged over about 0.1 eV, so beside a steep edge they take in its tail.", "The rest of the states lies in shells that aren't named, such as most elements' outer s, or in no orbital, as between the atoms. Most metals' empty p shells aren't projected on, so their neighbours' counts and shares take in part of that weight.", "The d shell of U is wide enough to take in part of the neighbours' states, so its weight in the filled states and at the Fermi level can be too high.", "These states are calculated without spin–orbit coupling, which would split Sn 5p.", "The remaining notes are on the crystal's structure and ground state.", "A partly filled 5f shell has several states in r²SCAN, and a calculation can end in one that is up to 0.1 eV per atom above the lowest, with another gap and another ranking of the magnetic orders. In our tests, r²SCAN's volumes for metals with moments on uranium ran from 4% too small to 7% too large.", "DFT can miss strong correlation in the 5f bands of uranium, so the real states at the Fermi level may be quite different.", "r²SCAN can give a metal moments that are too large, or that the real one lacks, and can choose the wrong order."], "caution": "The crystal's structure or ground state is in some doubt; see the notes after the results.", "values": {"filled_shells": {"U 6d": {"electrons_per_atom": 3.4, "centre_eV": -3.66, "lower_mark_eV": -7.2, "upper_mark_eV": -1.3}, "U 5f": {"electrons_per_atom": 3.0, "centre_eV": -1.12, "lower_mark_eV": -3.1, "upper_mark_eV": -0.2}, "Ni 3d": {"electrons_per_atom": 8.8, "centre_eV": -2.08, "lower_mark_eV": -3.6, "upper_mark_eV": -0.8}, "Sn 5s": {"electrons_per_atom": 1.2, "centre_eV": -8.25, "lower_mark_eV": -9.6, "upper_mark_eV": -3.0}, "Sn 5p": {"electrons_per_atom": 2.6, "centre_eV": -3.96, "lower_mark_eV": -6.2, "upper_mark_eV": -0.9}}, "states_at_the_fermi_level_per_eV_per_atom": 0.89, "mean_states_per_eV_per_atom_in_ranges_from_the_fermi_level": {"−1.5 to 0 eV": 1.68, "−0.3 to 0 eV": 0.88, "0 to 0.3 eV": 1.14, "0 to 1.5 eV": 1.15}, "shares_at_the_fermi_level_percent": {"Ni 3d": 59, "U 5f": 23, "Sn 5p": 8, "U 6d": 6, "the rest": 4}, "states_at_the_fermi_level_per_eV_per_atom_of_its_element": {"U 6d": 0.33, "U 5f": 1.26, "Ni 3d": 0.79, "Sn 5s": 0.008, "Sn 5p": 0.4}}, "structure": {"cell": {"a": 7.012}, "sites": [["U", "4a", 0, 0, 0], ["Ni", "16e", 0.6241, 0.6241, 0.6241], ["Sn", "4c", 0.25, 0.25, 0.25]], "relaxed_in": "r²SCAN", "starting_structure": "a calculated one from the Materials Project"}, "ground_state": {"method": "r²SCAN", "program": "our DFT code", "energy_above_hull_meV_per_atom": 31, "magnetic_order": "antiferromagnetic", "kind_of_order_is_decided_in_this_method": false}, "notes_on_the_results": {"notes": ["Within 1.5 eV of the Fermi level the density of states, per eV and atom and averaged over about 0.1 eV, is highest (3.21) at −1.45 eV. It stays above half of that from −2.93 to −0.93 eV, which reaches beyond those 1.5 eV. Within 1.5 eV of the Fermi level it is lowest (0.33) at +0.75 eV.", "The remaining notes are on the crystal's structure and ground state.", "The ground state's moments on uranium are the spins alone, without the orbital moments that spin–orbit coupling brings. The real moments on uranium, and their order, may be quite different, and in many such metals they vanish.", "The magnetic order is undecided, since the lowest states are too close to rank with confidence.", "In its magnetic order, a distortion strains the crystal by up to 0.4%, which is averaged out in the structure that is given."]}, "run_times": {"this_property": ["Our DFT code, r²SCAN single point with density of states (12 atoms, 245 k-points, 1,690-point k-mesh for the density of states, spin-polarised): 50 s on 16 vCPUs (AMD EPYC)."]}}